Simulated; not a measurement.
{"formula": "YMnInSe3", "space_group": "Cmcm", "property": "electric field gradients and quadrupole couplings", "method": {"name": "r²SCAN+rVV10", "program": "dft", "known_error": "In our tests on 74 crystals, none a known magnet or with a U, 83 quadrupole couplings lay typically 10% from the measured ones, but small ones can be far off, and in four salts with nearly degenerate d orbitals Fe's Mössbauer splittings were mostly 1.6 to 3 times too large."}, "notes": ["The gradients are for atoms at rest. Vzz is the tensor's principal value of largest size. A coupling is the size of eQVzz/h, for the isotope's tabulated quadrupole moment Q (Stone, IAEA, INDC(NDS)-0833, 2021). A site's number counts its element's sites in the structure's order.", "Spin–orbit coupling is left out, which can move the gradients at and beside In. In our tests it moved some heavy elements' by next to nothing, and Bi's in Bi₂Se₃ by over half.", "The gradients are those of the magnetic state, whose order, uneven filling of the orbitals or slight distortion can give a site a gradient or an asymmetry that the structure's symmetry forbids. Where it makes a site's atoms differ, the largest is given. An NQR line leaves out the hyperfine field of that order, which would split it.", "The remaining notes are on the crystal's structure and ground state.", "Without a U, the gap in r²SCAN+rVV10 of a compound with moments on an open d shell can be several times too narrow.", "r²SCAN+rVV10 can choose the wrong magnetic order, or give one to a crystal that really has none."], "structure": {"cell": {"a": 4.108, "b": 14.077, "c": 10.986}, "sites": [["Y", "4a", 0, 0, 0], ["Mn", "4c", 0, 0.4548, 0.25], ["In", "4c", 0, 0.7464, 0.25], ["Se", "4c", 0, 0.063, 0.25], ["Se", "8f", 0, 0.3651, 0.0561]], "relaxed_in": "r²SCAN+rVV10", "starting_structure": "a calculated one from the Alexandria database"}, "values": {"sites": {"Y": {"Vzz_1e21_V_per_m2": 3.65, "asymmetry": 0.28}, "Mn": {"Vzz_1e21_V_per_m2": -3.59, "asymmetry": 0.11, "isotope": "55Mn", "quadrupole_coupling_size_MHz": 28.7, "highest_NQR_line_MHz": 8.58}, "In": {"Vzz_1e21_V_per_m2": 1.82, "asymmetry": 0.09, "Vzz_axis": "along c", "isotope": "115In", "quadrupole_coupling_size_MHz": 34.0, "highest_NQR_line_MHz": 5.66}, "Se1": {"Vzz_1e21_V_per_m2": -5.56, "asymmetry": 0.37}, "Se2": {"Vzz_1e21_V_per_m2": 6.02, "asymmetry": 0.28}}}, "ground_state": {"method": "r²SCAN+rVV10", "program": "dft", "energy_above_hull_meV_per_atom": 64, "magnetic_order": "antiferromagnetic"}, "notes_on_the_results": {"notes": ["By Löwdin's projections, In's p orbital along the axis of Vzz holds 0.29 electrons, and the two across it 0.33 each on average. These counts move charge from anions to cations, so they compare only between sites with like neighbours, and to about 0.03 electron. In our tests an imbalance of under 0.2 electron followed the gradient poorly."]}, "run_times": {"this_property": ["r²SCAN+rVV10 single point with electric field gradients (24 atoms, 72 k-points, spin-polarised): 58 s on 16 vCPUs (AMD EPYC).", "r²SCAN+rVV10 single point (24 atoms, 72 k-points, spin-polarised): 73 s on 16 vCPUs (AMD EPYC).", "Together these used 35 vCPU-minutes."]}}